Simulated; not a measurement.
{"title": "Infrared bands before and after a step. Dissociative adsorption, on bare GaN(10-10): MoO₂Cl₂ dissociates at its bond to Cl", "sort": "dissociative adsorption", "process": "Steps of this sort occur in chemical vapour and atomic layer deposition. These molecules and this surface are one of many combinations that were calculated for comparison, and need not be a working process.", "equation": "MoO₂Cl₂ → MoO₂Cl* + Cl*", "notation": "A star marks what is bound to the surface.", "surface": "bare GaN(10-10)", "molecules": ["MoO₂Cl₂, dichlorodioxomolybdenum"], "series": [{"series": "on several surfaces: MoO₂Cl₂ dissociates at its bond to Cl", "what_changes": "the surface", "here": "bare GaN(10-10)"}], "method": {"structures": "The slab was cut from the bulk crystal, with 4 bilayers and a bare, relaxed back. The lowest 2 are held. The cell has r²SCAN+rVV10's own lattice constants. A learned potential (or in a few steps a rule) proposed the step's product, and r²SCAN+rVV10 in our DFT code relaxed it and the surface before the step. Lower forms may exist. The periodic cell is 10.85 by 10.35 Å at 118°, with about 10 Å of vacuum along z. For this record each method relaxed all but the 48 held atoms again, in that same cell, by our quasi-Newton optimiser on VASP's forces, to 0.015 eV/Å unless a doubt says otherwise.", "dft": "Plane-wave PAW DFT in VASP 6.6.1, with a cutoff of 520 eV, the Γ point alone, Gaussian smearing of 0.01 eV, a dipole correction, and no spin unless a note says so. A value is r²SCAN+rVV10's unless it names another method.", "vibrations": "Each method's force constants are from central differences of its forces, at ±0.03 Å, or ±0.015 Å for an H on C, N, O, F or another H. Only the atoms whose positions are listed move: the added and the reacting groups, some other groups whose bond to H the step stretches, shortens or turns, and some of the atoms that hold them. The others are held in place, and atoms that a translation of the slab relates share their constants.", "bands": "A band gathers nearby modes with one assignment, and gives their summed intensity and their mean wavenumber, weighted by the intensities of r²SCAN+rVV10's modes. Another method's modes, and those with every moving H replaced by D, are matched by overlap, and left out where that is poor. Modes under 300 cm⁻¹ aren't given, nor the slab's own, nor most that are dark because like groups move out of phase. A band's coupling is the kinetic energy that the held neighbours would have as free masses, as a share of its own. It's stated from 4%, where the band is less sure, and the band is left out from 8%, or from 30% for a ligand's own motion. Some that are given still lie among the slab's own phonons, and would mix with them.", "assignments": "Our code makes the assignments, by each bond's share of the potential energy and the bends' kinetic energies. Shares are rough for bends, and for bonds in a ring or a bridge, so a name with a share under half is unsure too. “On” lists a group's bonded neighbours, and a dash says nothing of a bond's order. Symmetric and antisymmetric compare a bridge's bonds to like atoms, and otherwise the like bonds of the atom that is named first. A force constant is the Cartesian one between the bond's two atoms, along the bond, and not a valence one.", "intensities": "An intensity is the usual double-harmonic one, per mole of cells, for only the named directions of the field. The normal one is from the slope of the whole cell's dipole, so it includes the slab's screening, and is that for a field in the vacuum. That slope is found from the forces in fields of ±0.1 V/Å. The in-plane one sums both directions, from PBEsol's Born charges by perturbation theory, with no dipole correction. These are rough on so few k-points, and what their sum misses zero by is taken off the slab's own heavy atoms. "}, "known_errors": ["Against 31 measured bands of groups on semiconductors, r²SCAN+rVV10's wavenumbers (with anharmonicity for stretches of H, and otherwise harmonic) are a median 0.6% off, or 12 cm⁻¹, with 12 too high. 30 are within 6%, and the worst is 7% off. Of 23 differences of 20 cm⁻¹ or more between like bands, 23 have the right sign, and their median error is 30%. That passed our marks, which were a median of 2.5%, nine in ten within 6%, four signs in five, and differences to 50%.", "Intensities weren't checked on surfaces. In 21 measured bands of 8 small gases, r²SCAN+rVV10's are a median 18% off, and lie between 0.7 and 1.6 times the measured ones, which are themselves unsure by 10 to 20%.", "On 10 structures, letting one more shell of atoms move moved the bands above 1200 cm⁻¹ by a median of under 0.1% (at most 0.9%), and moved or split the lower ones by a median 0.7% (at most 7.4%). The former's intensities of over 10 km/mol changed by a median of under 1% (at most 87%).", "On 10 structures, a cutoff of 800 eV with finer grids (or on a metal a finer k-mesh and semicore shells) moved the bands above 1200 cm⁻¹ by a median 0.4% (at most 0.9%), and moved or split the lower ones by a median 0.2% (at most 2.1%). The former's intensities of over 10 km/mol changed by a median 3% (at most 25%).", "Wavenumbers are unscaled, and are for this one structure at rest, with its periodic images moving in phase. Overtones, Fermi resonances, line widths, temperature, other conformers and sites, and coupling to groups that are held are all left out."], "after_the_step": {"moving_atoms": "Ga₇MoN₂O₂Cl₂", "modes_given": "7 of 42", "bands": [{"assignment": "Mo–O stretch of O on Mo", "at": "O99", "modes": 1, "harmonic_per_cm": {"r²SCAN+rVV10": 1037, "rev-vdW-DF2": 1003, "PBEsol": 1019}, "normal_intensity_km_per_mol": {"r²SCAN+rVV10": 46, "rev-vdW-DF2": 39, "PBEsol": 40}, "in_plane_intensity_km_per_mol": {"PBEsol": 27}, "bond_Å": {"r²SCAN+rVV10": 1.665, "rev-vdW-DF2": 1.678, "PBEsol": 1.67}, "force_constant_eV_per_Å2": 52.6}, {"assignment": "Mo–O stretch of O on Ga and Mo", "at": "O98", "modes": 1, "harmonic_per_cm": {"r²SCAN+rVV10": 805, "rev-vdW-DF2": 778, "PBEsol": 792}, "normal_intensity_km_per_mol": {"r²SCAN+rVV10": 2.0, "rev-vdW-DF2": 1.5, "PBEsol": 1.4}, "in_plane_intensity_km_per_mol": {"PBEsol": 410}, "bond_Å": {"r²SCAN+rVV10": 1.782, "rev-vdW-DF2": 1.793, "PBEsol": 1.783}, "force_constant_eV_per_Å2": 28.9}, {"assignment": "symmetric Mo–N stretch of N on three Ga and Mo", "at": "N95", "share_percent": 45, "mixed_with": "Ga–N stretch of N on three Ga and Mo (35%)", "modes": 1, "harmonic_per_cm": {"r²SCAN+rVV10": 691, "rev-vdW-DF2": 671, "PBEsol": 676}, "normal_intensity_km_per_mol": {"r²SCAN+rVV10": 27, "rev-vdW-DF2": 23, "PBEsol": 24}, "in_plane_intensity_km_per_mol": {"PBEsol": 1100}, "bond_Å": {"r²SCAN+rVV10": 2.009, "rev-vdW-DF2": 2.014, "PBEsol": 2.008}, "force_constant_eV_per_Å2": 9.7}, {"assignment": "antisymmetric Ga–N stretch of N on three Ga and Mo", "at": "N93 N95", "modes": 1, "harmonic_per_cm": {"r²SCAN+rVV10": 603, "rev-vdW-DF2": 582, "PBEsol": 583}, "normal_intensity_km_per_mol": {"r²SCAN+rVV10": 0.4, "rev-vdW-DF2": 0.1, "PBEsol": 0.2}, "in_plane_intensity_km_per_mol": {"PBEsol": 600}, "bond_Å": {"r²SCAN+rVV10": 1.99, "rev-vdW-DF2": 1.997, "PBEsol": 1.989}, "force_constant_eV_per_Å2": 6.2}, {"assignment": "antisymmetric Ga–N stretch of N on three Ga and Mo", "at": "N95", "share_percent": 68, "mixed_with": "Ga–N stretch of N on three Ga and Mo (19%)", "modes": 1, "harmonic_per_cm": {"r²SCAN+rVV10": 544, "rev-vdW-DF2": 525, "PBEsol": 524}, "normal_intensity_km_per_mol": {"r²SCAN+rVV10": 22, "rev-vdW-DF2": 17, "PBEsol": 17}, "in_plane_intensity_km_per_mol": {"PBEsol": 280}, "bond_Å": {"r²SCAN+rVV10": 2.023, "rev-vdW-DF2": 2.028, "PBEsol": 2.022}, "force_constant_eV_per_Å2": 3.7}, {"assignment": "antisymmetric Ga–N stretch of N on three Ga and Mo", "at": "N95", "modes": 1, "harmonic_per_cm": {"r²SCAN+rVV10": 497, "rev-vdW-DF2": 478, "PBEsol": 478}, "normal_intensity_km_per_mol": {"r²SCAN+rVV10": 14, "rev-vdW-DF2": 13, "PBEsol": 11}, "in_plane_intensity_km_per_mol": {"PBEsol": 540}, "bond_Å": {"r²SCAN+rVV10": 2.024, "rev-vdW-DF2": 2.03, "PBEsol": 2.024}, "force_constant_eV_per_Å2": 4.5}, {"assignment": "Ga–Cl stretch of Cl on Ga", "at": "Cl100", "modes": 1, "harmonic_per_cm": {"r²SCAN+rVV10": 401, "rev-vdW-DF2": 386, "PBEsol": 393}, "normal_intensity_km_per_mol": {"r²SCAN+rVV10": 9.7, "rev-vdW-DF2": 8.6, "PBEsol": 8.8}, "in_plane_intensity_km_per_mol": {"PBEsol": 23}, "bond_Å": {"r²SCAN+rVV10": 2.155, "rev-vdW-DF2": 2.168, "PBEsol": 2.153}, "force_constant_eV_per_Å2": 11.7}], "strongest_left_out_for_their_coupling": ["symmetric Ga–N stretch of N on three Ga and Mo", "Ga–O stretch of O on Ga and Mo"], "agreement": "rev-vdW-DF2's wavenumbers lie a mean 3.4% below r²SCAN+rVV10's, and it agrees on the order of 9 of 9 pairs of bands 20 to 200 cm⁻¹ apart. PBEsol's wavenumbers lie a mean 2.6% below r²SCAN+rVV10's, and it agrees on the order of 9 of 9 pairs of bands 20 to 200 cm⁻¹ apart.", "positions_Å": "Ga73 -2.47 4.55 13.09; Ga76 -8.05 1.56 13.15; Ga78 -5.31 3.03 12.70; Ga87 -5.44 0.15 13.66; Ga88 -7.97 4.67 13.84; Ga89 -2.60 1.50 13.97; Ga90 -5.17 6.15 13.87; N93 -6.22 1.84 13.97; N95 -3.71 3.16 13.94; Mo97 -5.12 3.35 15.30; O98 -4.91 5.11 15.52; O99 -4.63 2.56 16.69; Cl100 -2.09 1.08 16.02; Cl101 -7.53 3.76 15.95"}, "difference_spectrum": {"about": "r²SCAN+rVV10's harmonic spectrum of the moving groups alone, after the step less before, for a field along the normal, with Gaussian lines 20 cm⁻¹ wide at half height. These are its largest peaks above 950 cm⁻¹ that come from the bands given, each as the km/mol of one line of the same height. A band that only shifts makes a loss beside a gain, though one of the two can be too low or too weak to be listed. Gases aren't included. Nor are any groups that were held, whose intensities can change by as much or more, as an adsorbate screens or turns them.", "peaks": [{"per_cm": 1037, "gain": 46, "mostly": "Mo–O stretch of O on Mo"}]}, "notes": ["No bands were calculated before the step, where the reacting site has only bare atoms."], "run_times": ["r²SCAN+rVV10 relaxation in VASP, after a rough warm-up in PBEsol (101 atoms): 1,631 s on 32 vCPUs (AMD EPYC).", "r²SCAN+rVV10 force constants and dipole derivatives by finite differences in VASP, after a rough warm-up in PBEsol, 4 runs (101 atoms): 4,418 to 8,001 s each on 32 vCPUs (AMD EPYC, Intel Xeon).", "r²SCAN+rVV10 forces in two fields along the normal in VASP, after a rough warm-up in PBEsol (101 atoms): 1,240 s on 32 vCPUs (AMD EPYC).", "rev-vdW-DF2 relaxation in VASP, after a rough warm-up in PBEsol (101 atoms): 2,160 s on 16 vCPUs (AMD EPYC).", "rev-vdW-DF2 force constants and dipole derivatives by finite differences in VASP, after a rough warm-up in PBEsol, 2 runs (101 atoms): 10,679 to 11,881 s each on 16 vCPUs (AMD EPYC, Intel Xeon).", "rev-vdW-DF2 forces in two fields along the normal in VASP, after a rough warm-up in PBEsol (101 atoms): 650 s on 16 vCPUs (AMD EPYC).", "PBEsol relaxation in VASP, after a rough warm-up in PBEsol (101 atoms): 835 s on 16 vCPUs (AMD EPYC).", "PBEsol force constants and dipole derivatives by finite differences in VASP, after a rough warm-up in PBEsol, 2 runs (101 atoms): 5,811 to 7,151 s each on 16 vCPUs (AMD EPYC).", "PBEsol Born charges by perturbation theory in VASP, after a rough warm-up in PBEsol (101 atoms): 7,291 s on 16 vCPUs (AMD EPYC).", "PBEsol forces in two fields along the normal in VASP, after a rough warm-up in PBEsol (101 atoms): 625 s on 16 vCPUs (Intel Xeon)."]}